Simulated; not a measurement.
{"formula": "MgTa4Pt5", "space_group": "P4/mmm", "property": "relaxed structure and formation energy", "method": {"name": "r²SCAN", "program": "dft", "known_error": "On alloys and other crystals with few anions or none in our tests, it missed measured formation enthalpies by 0.05 eV per atom and volumes by 1.5% on average. Its competing phases and elements may have used any of our builds. Put on one zero, their energies agreed within 0.13 meV per atom in nine of ten, but about one magnetic run in fifty ended in another state."}, "notes": ["A learned potential took the relaxation's first steps, and DFT finished it. No distortion of lower symmetry was looked for, except any that an order of spins or orbitals brings, so the crystal may be unstable against one.", "The values with spin–orbit coupling rest on a further run, with no atom moved. All the others leave it out.", "The hull is built from a list of measured and predicted phases of these elements, in the same method. Most of those were relaxed by a learned potential and then loosely by DFT, which in a few left the potential's cell as it was.", "In our tests the cohesive energies of 22 transition metals missed by 0.4 eV per atom on average, and a compound carries its elements' errors in proportion.", "The states at the Fermi level are averaged over about 0.1 eV.", "A label such as Ta1 counts that element's sites, in the structure's order.", "The formation energy is relative to hcp Mg, bcc Ta and fcc Pt.", "Our list of phases has no other structure of this formula, so none was compared."], "values": {"formation_energy_eV_per_atom": -0.729, "energy_above_hull_meV_per_atom": 5, "cohesive_energy_eV_per_atom": 6.92, "band_gap_eV": 0.0, "states_at_fermi_level_per_eV_per_atom": 0.39, "unenhanced_sommerfeld_coefficient_mJ_per_K2_per_mol_of_atoms": 0.91, "density_g_per_cm3": 17.89, "volume_Å3_per_atom": 16.0, "magnetic_order": "none", "formation_energy_with_spin_orbit_eV_per_atom": -0.72, "band_gap_with_spin_orbit_eV": 0.0, "states_at_fermi_level_with_spin_orbit_per_eV_per_atom": 0.4, "dimensions_of_bonding": 3, "is_polar": false, "nearest_neighbours_Å": {"Mg–Pt": 2.78, "Ta–Pt": 2.8, "Pt–Pt": 2.83, "Ta–Ta": 2.83}, "neighbours": {"Mg": "8 Pt at 2.78 Å and 4 Mg at 2.83 Å [cuboctahedron]", "Ta1": "8 Pt (4 at 2.80 and 4 at 2.85 Å) and 4 Ta at 2.83 Å [cuboctahedron]", "Ta2": "4 Ta at 2.83 Å and 8 Pt (4 at 2.85 and 4 at 2.86 Å) [cuboctahedron]", "Pt1": "4 Pt at 2.83 Å and 8 Ta at 2.85 Å [cuboctahedron]", "Pt2": "4 Mg at 2.78 Å, 4 Ta at 2.80 Å and 4 Pt at 2.83 Å [cuboctahedron]", "Pt3": "4 Pt at 2.83 Å and 8 Ta (4 at 2.85 and 4 at 2.86 Å) [cuboctahedron]"}, "shortest_distances_of_other_pairs_Å": {"Mg–Ta": 3.88}, "lowest_mixture_of_other_formulas": [{"formula": "TaPt", "space_group": "P4/mmm", "share_of_atoms": 0.6, "formation_energy_eV_per_atom": -0.69, "structure_is_by_analogy": true}, {"formula": "MgTaPt2", "space_group": "P4/mmm", "share_of_atoms": 0.4, "formation_energy_eV_per_atom": -0.8, "structure_is_from": "Alexandria"}], "energy_above_that_mixture_meV_per_atom": 5}, "structure": {"cell": {"a": 2.829, "c": 19.987}, "sites": [["Mg", "1a", 0, 0, 0], ["Ta", "2g", 0, 0, 0.1943], ["Ta", "2g", 0, 0, 0.3983], ["Pt", "1d", 0.5, 0.5, 0.5], ["Pt", "2h", 0.5, 0.5, 0.0964], ["Pt", "2h", 0.5, 0.5, 0.296]], "relaxed_in": "r²SCAN", "before_relaxation": {"source": "a calculated one from the Alexandria database", "space_group": "P4/mmm", "cell": {"a": 2.852, "c": 20.084}, "sites": [["Mg", "1a", 0, 0, 0], ["Ta", "2g", 0, 0, 0.1946], ["Ta", "2g", 0, 0, 0.3983], ["Pt", "1d", 0.5, 0.5, 0.5], ["Pt", "2h", 0.5, 0.5, 0.0971], ["Pt", "2h", 0.5, 0.5, 0.2965]]}}, "notes_on_the_results": {"notes": ["The relaxed crystal is itself among the listed phases, one from Alexandria.", "No lower state came from starting with parallel spins."]}, "run_times": {"relaxation_and_ground_state": ["The learned potential PET-MAD, first guess at the structure, which DFT may not use (10 atoms): 18 s on 4 vCPUs (AMD EPYC).", "r²SCAN single point, 5 runs (10 atoms): from 8 s (196 k-points, light settings) to 16 s (576 k-points) on 4 vCPUs (AMD EPYC), summing to 59 s.", "r²SCAN relaxation (10 atoms, 242 k-points, 5 steps): 21 s on 4 vCPUs (AMD EPYC).", "r²SCAN single point with band energies (10 atoms, 288 k-points, bands at 155 k-points): 12 s on 16 vCPUs (AMD EPYC).", "r²SCAN single point with density of states (10 atoms, 98 k-points, 784-point k-mesh for the density of states): 18 s on 4 vCPUs (AMD EPYC).", "r²SCAN+SOC single point with density of states (10 atoms, 98 k-points, 784-point k-mesh for the density of states): 18 s on 16 vCPUs (AMD EPYC).", "Together these used 16 vCPU-minutes."]}}